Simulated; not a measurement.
{"formula": "CePdSn", "space_group": "Pnma", "property": "Bader charges", "method": {"name": "r²SCAN, with Bader's analysis of the density", "program": "our DFT code", "known_error": "In our tests on over 100 crystals, our DFT code's and VASP's mean charges of an element differed by 0.01 e in the median, and by about 0.3 e at most, in perchlorates, where our DFT code's match a calculation with all the electrons."}, "notes": ["A Bader charge is not an oxidation state: in a salt it's usually smaller, and in an alloy it also counts how the atoms share the space.", "Our own script averages the atoms' charges, and gives any maximum of the density on a bond between two like atoms of a non-metal or metalloid to those atoms.", "Electrons between the atoms, as in an electride, count as an atom's unless the density has a maximum there.", "The values leave out spin–orbit coupling.", "The remaining notes are on the crystal's structure and ground state.", "r²SCAN leaves the 4f electron of trivalent Ce at the Fermi level, which can make an insulator a metal. A partly filled 4f shell has several states in r²SCAN, and a calculation can end in one that is up to 0.1 eV per atom above the lowest.", "r²SCAN can give a metal moments that are too large, or that the real one lacks, and can choose the wrong order."], "values": {"mean_charges_e": {"Ce": 1.47, "Pd": -1.08, "Sn": -0.39}, "mean_basin_volumes_Å3": {"Ce": 22.0, "Pd": 23.9, "Sn": 25.4}}, "structure": {"cell": {"a": 7.559, "b": 4.736, "c": 7.964}, "sites": [["Ce", "4c", -0.0135, 0.25, 0.204], ["Pd", "4c", 0.2037, 0.25, 0.5831], ["Sn", "4c", 0.3129, 0.25, 0.9123]], "relaxed_in": "r²SCAN", "starting_structure": "a measured one from the Crystallography Open Database"}, "ground_state": {"method": "r²SCAN", "program": "our DFT code", "energy_above_hull_meV_per_atom": 0, "magnetic_order": "antiferromagnetic"}, "run_times": {"this_property": ["Our DFT code, r²SCAN single point with Bader charges (24 atoms, 192 k-points, spin-polarised): 5.5 min on 16 vCPUs (AMD EPYC)."]}}